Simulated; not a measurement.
{"formula": "Lu2TiO5", "space_group": "Cmcm", "property": "refractive index and optical absorption", "method": {"name": "r²SCAN by independent particles, moved to HSE06's gap, without excitons, local fields, phonons or spin–orbit coupling", "program": "dft", "known_error": "In our tests on 54 crystals with direct gaps over 1.2 eV, it missed the refractive index measured below the gap by 3% on average, while Abbe numbers were about a quarter too high, and absorption near the edge was often only half the measured."}, "notes": ["r²SCAN puts lutetium's filled 4f level too high, so it may form the valence top here or mix into it, where a real crystal's doesn't.", "The onsets share the error of HSE06's gap. In our tests on 35 oxides of early transition metals to which it gave over 4 eV, HSE06's gap was always wider than the measured one, mostly an edge of absorption, by 1.0 eV on average.", "Coordinates of k are in the reciprocal axes of the conventional cell.", "The remaining notes are on the crystal's structure and ground state.", "In a wide-gap oxide of Ti, V, Nb, Ta, Mo or W, the gap in r²SCAN is typically 0 to 15% below the measured edge of absorption, by our tests."], "caution": "The crystal's structure or ground state is in some doubt; see the notes after the results.", "structure": {"cell": {"a": 4.001, "b": 10.754, "c": 10.31}, "sites": [["Lu", "8f", 0, 0.1428, 0.0691], ["Ti", "4c", 0, 0.8278, 0.25], ["O", "4c", 0, 0.2734, 0.25], ["O", "8f", 0, 0.0501, 0.6226], ["O", "8f", 0, 0.292, 0.5904]], "relaxed_in": "r²SCAN", "starting_structure": "a calculated one from the Materials Project"}, "values": {"refractive_index_at_long_wavelengths": 1.98, "electronic_permittivity": 3.92, "refractive_index_at_589_nm": 2.02, "refractive_index_at_589_nm_by_polarisation": {"along a": 1.99, "along b": 2.03, "along c": 2.04}, "birefringence_at_long_wavelengths": 0.05, "birefringence_at_589_nm": 0.053, "abbe_number": 32, "onset_of_direct_absorption_at_1_per_μm_eV": 5.01, "onset_above_band_gap_eV": 0.21, "onset_of_direct_absorption_at_10_per_μm_eV": 5.21, "direct_absorption_at_589_nm_per_μm": 0, "efficiency_of_an_ideal_solar_cell_0.5_μm_thick_by_direct_absorption_percent": 0.0}, "ground_state": {"method": "r²SCAN", "program": "dft", "energy_above_hull_meV_per_atom": 64, "magnetic_order": "none"}, "notes_on_the_results": {"notes": ["Every transition is moved up by 1.45 eV, which makes the least direct gap 4.87 eV, as in HSE06. The band gap in HSE06 is 4.80 eV, and without phonons nothing is absorbed between the two.", "The transition across r²SCAN's least direct gap, at a point near k = (0.37, 0, 0), is weak: its Kane energy 2|p|²/m is 0.05 eV, as a mean over polarisations (0.00 along a, 0.00 along b and 0.15 along c). The first transition at that point whose mean Kane energy is 1 eV or more lies 2.76 eV higher.", "Some polarisation reaches 1 per μm at 4.92 eV, and at 5.02 eV all of them do, a spread of 0.10 eV. By axis, it is first reached at 5.02 eV along a, 5.02 eV along b and 4.92 eV along c.", "Up to 12 eV, the mean ε₂, smoothed, has peaks of 4.2 at 5.8 eV, 5.5 at 8.2 eV and 4.1 at 10.5 eV.", "The remaining notes are on the crystal's structure and ground state.", "The crystal lies 64 meV per atom above another structure of this formula, one from the Materials Project in space group Pnma."]}, "run_times": {"this_property": ["HSE06 single point with band energies (16 atoms, 24 k-points, bands at 7 k-points): 16 s on 16 vCPUs (AMD EPYC).", "r²SCAN single point with independent-particle optics, 2 runs (16 atoms, 80 k-points): 19 s (1 k-point for the optics, 56 empty bands) and 5.0 min (78 empty bands) on 4 vCPUs (AMD EPYC).", "Together these used 26 vCPU-minutes."]}}